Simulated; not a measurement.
{"formula": "Mg2ZrO4", "space_group": "C2/m", "property": "Seebeck coefficient against doping and temperature", "of": {"carriers": "holes"}, "method": {"name": "Boltzmann equation at a constant relaxation time, on r²SCAN's bands with spin–orbit coupling", "program": "The DFT code and BoltzTraP2 26.3.1", "known_error": "In our only tests with gaps over 1 eV in r²SCAN, on three oxides and TiCoSb, whose gaps reach 2.2 eV, it fell short of all 14 measured coefficients, typically by a third."}, "notes": ["BoltzTraP2 interpolated the bands from 359 k-points that symmetry leaves distinct, and misses further points near the edges by about 1 meV.", "Each mass is that of one parabolic band with as many holes and the same conductivity or Seebeck coefficient.", "The values without an axis are for grains of all orientations side by side. In so low a symmetry the axes are the conductivity's principal ones, which are found anew at each doping and temperature.", "While one sign of carrier conducts, the coefficient depends on how the relaxation time changes with energy, and not on its length. The second set of values has scattering in proportion to the density of states, which in doped crystals missed measurements by more, nearly always falling short, and sometimes had the wrong sign.", "Doping only moves the Fermi level in the static crystal's bands, which is crude at 10²¹ per cm³. Phonon drag and polarons are left out, and whether the crystal can be so doped or so heated isn't calculated.", "The remaining notes are on the crystal's structure and ground state.", "The gap in r²SCAN is typically 20 to 30% too narrow, by our tests."], "structure": {"cell": {"a": 10.951, "b": 3.334, "c": 5.15, "beta": 106.15}, "sites": [["Mg", "4i", 0.3546, 0, 0.4812], ["Zr", "2a", 0, 0, 0], ["O", "4i", 0.1634, 0, 0.3231], ["O", "4i", 0.4485, 0, 0.2081]], "relaxed_in": "r²SCAN", "starting_structure": "a calculated one from the Alexandria database"}, "values": {"net_doping_per_cm3": [1e+18, 1e+19, 1e+20, 1e+21], "seebeck_coefficient_microvolt_per_K": {"300 K": [576, 379, 195, 91], "600 K": [721, 523, 331, 180], "900 K": [813, 615, 419, 239]}, "seebeck_coefficient_with_scattering_by_density_of_states_microvolt_per_K": {"300 K": [506, 310, 128, 4], "600 K": [612, 414, 221, 56], "900 K": [691, 492, 296, 116]}, "seebeck_coefficient_by_axis_microvolt_per_K": {"best conducting": {"300 K": [574, 377, 193, 89], "600 K": [718, 520, 329, 178], "900 K": [809, 611, 415, 236]}, "second": {"300 K": [582, 385, 202, 90], "600 K": [720, 523, 330, 173], "900 K": [811, 613, 417, 236]}, "third": {"300 K": [577, 380, 198, 118], "600 K": [754, 557, 366, 219], "900 K": [854, 656, 460, 278]}}, "conductivity_over_relaxation_time_1e18_per_ohm_m_s": {"300 K": [0.022, 0.22, 2.1, 15], "600 K": [0.016, 0.16, 1.5, 13], "900 K": [0.012, 0.12, 1.1, 10]}, "conductivity_over_relaxation_time_by_axis_1e18_per_ohm_m_s": {"best conducting": {"300 K": [0.05, 0.5, 4.7, 33], "600 K": [0.035, 0.35, 3.4, 27], "900 K": [0.025, 0.25, 2.4, 22]}, "second": {"300 K": [0.014, 0.14, 1.4, 11], "600 K": [0.01, 0.1, 1.0, 8.4], "900 K": [0.0075, 0.075, 0.74, 6.6]}, "third": {"300 K": [0.0033, 0.033, 0.31, 2.4], "600 K": [0.0027, 0.027, 0.26, 2.4], "900 K": [0.0023, 0.023, 0.23, 2.2]}}, "fermi_level_below_the_valence_band_top_eV": {"300 K": [-0.11, -0.05, 0.02, 0.14], "600 K": [-0.29, -0.17, -0.05, 0.1], "900 K": [-0.52, -0.34, -0.16, 0.03]}, "conductivity_mass_in_electron_masses": {"300 K": [1.3, 1.3, 1.3, 1.9], "600 K": [1.8, 1.8, 1.8, 2.2], "900 K": [2.4, 2.4, 2.5, 2.8]}, "seebeck_mass_in_electron_masses": {"300 K": [1.9, 1.9, 2.0, 3.2], "600 K": [2.9, 2.9, 3.0, 4.0], "900 K": [4.0, 4.0, 4.0, 4.4]}, "highest_power_factor_over_relaxation_time_1e10_W_per_m_K2_s": {"300 K": 13, "600 K": 41, "900 K": 58}, "doping_at_that_power_factor_per_cm3": {"300 K": 1e+21, "600 K": 1e+21, "900 K": 1e+21}, "seebeck_coefficient_at_that_power_factor_microvolt_per_K": {"300 K": 91, "600 K": 180, "900 K": 239}, "with_a_coefficient_of_at_least_100_microvolt_per_K": {"highest_power_factor_over_relaxation_time_1e10_W_per_m_K2_s": {"300 K": 10}, "doping_at_that_power_factor_per_cm3": {"300 K": 6e+20}, "seebeck_coefficient_at_that_power_factor_microvolt_per_K": {"300 K": 101}}, "gap_of_these_bands_eV": 4.48}, "ground_state": {"method": "r²SCAN", "program": "dft", "energy_above_hull_meV_per_atom": 97, "magnetic_order": "none"}, "notes_on_the_results": {"notes": ["The bands have a gap of 4.48 eV, against a gap of 4.48 eV without spin–orbit coupling.", "Within 0.3 eV of their top, the valence bands have maxima at Γ (one valley) and at a point near k = (0.88, 0.38, 0.06) (2 valleys, 0.19 eV lower). Here k is in the reciprocal axes of the conventional cell. Valleys with a barrier of under 15 meV between them count as one.", "The highest power factor is sought among the dopings of 10¹⁷ to 10²¹ per cm³ that give the coefficient the carriers' own sign, and leave the Fermi level within 0.5 eV of the gap. At 300, 600 and 900 K it is still rising at one of those limits. At 300 K its coefficient is under 100 μV/K in size, so the carriers' own conduction of heat would leave a poor thermoelectric."]}, "run_times": {"this_property": ["r²SCAN+SOC single point with band energies, 3 runs (7 atoms, 120 k-points): from 7 s (bands at 53 k-points) to 12 s (bands at 217 k-points) on 16 vCPUs (AMD EPYC), summing to 29 s.", "BoltzTraP2, band interpolation and Boltzmann transport (7 atoms, 7 bands, 359 irreducible k-points): 10 s on 4 vCPUs (AMD EPYC).", "BoltzTraP2, band interpolation and search for valleys (7 atoms, 7 bands, 359 irreducible k-points): 6 s on 4 vCPUs (AMD EPYC).", "Together these used 8.8 vCPU-minutes."]}}